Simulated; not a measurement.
{"formula": "C20H24As2Cl2O4S4", "space_group": "P-1", "property": "orbital make-up of the electronic states", "method": {"name": "r²SCAN+rVV10, with Löwdin's projections of the states", "program": "our DFT code", "known_error": "In our tests on 61 crystals, our DFT code and VASP agreed within 0.05 eV on a centre and 1 point on a share nine times in ten, but another choice of orbitals often changes a share by 10 to 60% of itself, and typically moves a centre by 0.1 eV, or by 0.3 for an early metal's d and 0.7 for a metal's p."}, "notes": ["Our DFT code projects the states on free atoms' orbitals, made orthogonal by Löwdin's method, and our own script averages over energy, so counts and shares are approximate.", "A shell's centre is the mean energy of the middle 80% of its filled states, over all its element's atoms, and its marks are the means around their 10% and 90% points. Its count includes its share of the bonds, so a formally empty shell has one too.", "What a shell has below the lowest energy that is counted, as in the 2s bands of N, O and F, is left out, so its count can be short.", "Energies are from the valence-band top, and states are counted down to −12 eV, or −17 for As 4s. A shell may have gaps between its marks, so its centre is a mean and needn't be a level. Weight in a distant band can pull a mark far out, and the centre too.", "The shares of the highest filled and the lowest empty state are means over any states that are degenerate with them. Those within 0.3 eV can differ, since a flatter band nearby can outweigh that state.", "The rest of the states lies in shells that aren't named, such as most elements' outer s, or in no orbital, as between the atoms.", "The remaining notes are on the crystal's structure and ground state.", "In a crystal of molecules, the gap in r²SCAN+rVV10 was typically 35 to 45% narrower than by G₀W₀ in our tests."], "structure": {"cell": {"a": 8.255, "b": 9.249, "c": 9.591, "alpha": 117.61, "beta": 100.76, "gamma": 98.19}, "sites": [["C", "2i", 0.0156, 0.1775, 0.2722], ["C", "2i", 0.0516, 0.1258, 0.8979], ["C", "2i", 0.1045, 0.9761, 0.8383], ["C", "2i", 0.1193, 0.8808, 0.1605], ["C", "2i", 0.1862, 0.1845, 0.3282], ["C", "2i", 0.1736, 0.2904, 0.0265], ["C", "2i", 0.2381, 0.0344, 0.274], ["C", "2i", 0.3133, 0.3512, 0.4391], ["C", "2i", 0.3224, 0.8346, 0.8354], ["C", "2i", 0.4633, 0.9036, 0.2908], ["H", "2i", 0.0207, 0.7048, 0.6846], ["H", "2i", 0.1096, 0.3703, 0.1098], ["H", "2i", 0.1573, 0.7634, 0.1136], ["H", "2i", 0.2661, 0.4508, 0.4282], ["H", "2i", 0.2561, 0.7504, 0.8697], ["H", "2i", 0.2806, 0.2718, 0.0962], ["H", "2i", 0.2953, 0.7703, 0.7017], ["H", "2i", 0.3942, 0.8215, 0.3255], ["H", "2i", 0.4346, 0.3481, 0.4095], ["H", "2i", 0.4506, 0.8342, 0.1592], ["H", "2i", 0.4594, 0.8684, 0.8917], ["H", "2i", 0.4021, 0.0527, 0.6402], ["As", "2i", 0.1583, 0.2617, 0.6803], ["O", "2i", 0.2727, 0.9893, 0.8956], ["O", "2i", 0.4062, 0.0531, 0.3359], ["S", "2i", 0.2732, 0.4203, 0.9496], ["S", "2i", 0.3741, 0.4191, 0.6605], ["Cl", "2i", 0.0691, 0.6299, 0.3617]], "relaxed_in": "r²SCAN+rVV10", "starting_structure": "a measured one from the Crystallography Open Database"}, "values": {"filled_shells": {"C 2p": {"electrons_per_atom": 2.7, "centre_eV": -5.6, "lower_mark_eV": -9.2, "upper_mark_eV": -1.9}, "H 1s": {"electrons_per_atom": 0.6, "centre_eV": -5.81, "lower_mark_eV": -9.5, "upper_mark_eV": -3.0}, "As 4s": {"electrons_per_atom": 1.8, "centre_eV": -10.43, "lower_mark_eV": -16.1, "upper_mark_eV": -2.6}, "As 4p": {"electrons_per_atom": 2.3, "centre_eV": -3.94, "lower_mark_eV": -6.7, "upper_mark_eV": -1.7}, "O 2p": {"electrons_per_atom": 4.2, "centre_eV": -4.95, "lower_mark_eV": -8.5, "upper_mark_eV": -1.4}, "S 3p": {"electrons_per_atom": 4.1, "centre_eV": -2.83, "lower_mark_eV": -6.3, "upper_mark_eV": -0.9}, "Cl 3p": {"electrons_per_atom": 5.4, "centre_eV": -3.13, "lower_mark_eV": -5.2, "upper_mark_eV": -1.7}}, "shares_within_0.3_eV_of_the_valence_band_top_percent": {"C 2p": 56, "O 2p": 33, "H 1s": 4, "S 3p": 4, "Cl 3p": 1, "the rest": 1}, "shares_within_0.3_eV_of_the_conduction_band_bottom_percent": {"As 4p": 47, "Cl 3p": 17, "S 3p": 15, "C 2p": 5, "As 4s": 3, "H 1s": 2, "the rest": 11}, "shares_of_the_highest_filled_state_percent": {"C 2p": 55, "O 2p": 33, "S 3p": 6, "H 1s": 5, "the rest": 1}, "shares_of_the_lowest_empty_state_percent": {"As 4p": 47, "S 3p": 17, "Cl 3p": 13, "C 2p": 7, "H 1s": 3, "As 4s": 1, "the rest": 12}}, "ground_state": {"method": "r²SCAN+rVV10", "program": "our DFT code", "energy_above_hull_meV_per_atom": 181, "magnetic_order": "none"}, "run_times": {"this_property": ["Our DFT code, r²SCAN+rVV10 single point with density of states (56 atoms, 48 k-points, 7×7×7 k-mesh for the density of states): 2.5 min on 16 vCPUs (AMD EPYC)."]}}